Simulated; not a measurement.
{"formula": "CaSnIrO6", "space_group": "P-31c", "property": "band gap", "method": {"name": "HSE06, without phonons or spin–orbit coupling", "program": "dft", "known_error": "In our one test on a magnet of a 4d or 5d metal HSE06's gap was about 2 eV wider than the measured one, and in 44 magnetic insulators of 3d metals it missed by 0.7 eV on average."}, "notes": ["Whether the gap is direct is judged in the zone of the magnetic cell, which is twice as large as the crystal's primitive cell and folds its bands.", "Spin–orbit coupling, which is left out, may change this gap.", "The remaining notes are on the crystal's structure and ground state.", "The magnetic orders were compared without spin–orbit coupling, which is strong on Ir, and can change which is lowest.", "r²SCAN can choose the wrong magnetic order, or give one to a crystal that really has none."], "caution": "The crystal's structure or ground state is in some doubt; see the notes after the results.", "values": {"band_gap_eV": 1.83, "gap_type": "indirect, but nearly direct", "least_direct_gap_eV": 1.84, "band_gap_with_spin_orbit_eV": null}, "structure": {"cell": {"a": 5.291, "c": 9.866}, "sites": [["Ca", "2b", 0, 0, 0], ["Sn", "2c", "1/3", "2/3", 0.25], ["Ir", "2d", "2/3", "1/3", 0.25], ["O", "12i", 0.0196, 0.3752, 0.6412]], "relaxed_in": "r²SCAN", "starting_structure": "a calculated one from the Alexandria database"}, "ground_state": {"method": "r²SCAN", "program": "dft", "energy_above_hull_meV_per_atom": 42, "band_gap_eV": 0.65, "band_gap_with_spin_orbit_eV": 0.6, "magnetic_order": "antiferromagnetic", "kind_of_order_is_decided_in_this_method": false}, "notes_on_the_results": {"notes": ["HSE06 with spin–orbit coupling isn't set up here for magnets. The change that the coupling makes in r²SCAN would leave a gap of 1.78 eV, but what it does to this partly filled shell there needn't hold in HSE06.", "The remaining notes are on the crystal's structure and ground state.", "The magnetic order is undecided, since the states that were compared may fill their orbitals differently."]}, "run_times": {"this_property": ["HSE06 single point with band energies (36 atoms, 16 k-points, bands at 6 k-points, spin-polarised): 1.7 min on 16 vCPUs (AMD EPYC)."]}}